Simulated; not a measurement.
{"formula": "Be2MnCl6", "space_group": "C2/c", "property": "electric field gradients and quadrupole couplings", "method": {"name": "r²SCAN+U (U = 1.7 eV on Mn)", "program": "dft", "known_error": "In our tests on 74 crystals, none a known magnet or with a U, 83 quadrupole couplings lay typically 10% from the measured ones, but small ones can be far off, and in four salts with nearly degenerate d orbitals Fe's Mössbauer splittings were mostly 1.6 to 3 times too large."}, "notes": ["The gradients are for atoms at rest. Vzz is the tensor's principal value of largest size. A coupling is the size of eQVzz/h, for the isotope's tabulated quadrupole moment Q (Stone, IAEA, INDC(NDS)-0833, 2021). A site's number counts its element's sites in the structure's order.", "The gradients are those of the magnetic state, whose order, uneven filling of the orbitals or slight distortion can give a site a gradient or an asymmetry that the structure's symmetry forbids. Where it makes a site's atoms differ, the largest is given. An NQR line leaves out the hyperfine field of that order, which would split it.", "The remaining notes are on the crystal's structure and ground state.", "In our tests on five chlorides and bromides, the gap in r²SCAN with a U was up to 1.5 eV too narrow.", "r²SCAN+U can choose the wrong magnetic order, or give one to a crystal that really has none."], "caution": "Some of these results are doubtful; see the notes after them.", "structure": {"cell": {"a": 12.631, "b": 12.507, "c": 5.839, "beta": 114.34}, "sites": [["Be", "8f", 0.2131, 0.0768, 0.3023], ["Mn", "4e", 0, 0.2911, 0.25], ["Cl", "8f", 0.1151, 0.4039, 0.5973], ["Cl", "8f", 0.1253, 0.2036, 0.0958], ["Cl", "8f", 0.1651, 0.062, 0.5944]], "relaxed_in": "r²SCAN+U (U = 1.7 eV on Mn)", "starting_structure": "a calculated one from the Alexandria database"}, "values": {"sites": {"Be": {"Vzz_1e21_V_per_m2": 0.085, "asymmetry": 0.85, "isotope": "9Be", "quadrupole_coupling_size_MHz": 0.109, "highest_NQR_line_MHz": 0.06}, "Mn": {"Vzz_1e21_V_per_m2": -1.85, "asymmetry": 0.81, "isotope": "55Mn", "quadrupole_coupling_size_MHz": 14.7, "highest_NQR_line_MHz": 4.02}, "Cl1": {"Vzz_1e21_V_per_m2": 10.9, "asymmetry": 0.69, "Vzz_axis": "at 24° to its shortest bond (to Be)", "isotope": "35Cl", "quadrupole_coupling_size_MHz": 21.5, "highest_NQR_line_MHz": 11.6}, "Cl2": {"Vzz_1e21_V_per_m2": 10.1, "asymmetry": 0.83, "Vzz_axis": "at 27° to its shortest bond (to Be)", "isotope": "35Cl", "quadrupole_coupling_size_MHz": 20.0, "highest_NQR_line_MHz": 11.1}, "Cl3": {"Vzz_1e21_V_per_m2": 11.1, "asymmetry": 0.85, "Vzz_axis": "at 32° to its shortest bond (to Be)", "isotope": "35Cl", "quadrupole_coupling_size_MHz": 22.0, "highest_NQR_line_MHz": 12.2}}}, "ground_state": {"method": "r²SCAN+U", "program": "dft", "energy_above_hull_meV_per_atom": 38, "magnetic_order": "antiferromagnetic"}, "notes_on_the_results": {"notes": ["By Löwdin's projections, Cl1's p orbital along the axis of Vzz holds 1.71 electrons, and the two across it 1.89 each on average; Cl2's p orbital along the axis of Vzz holds 1.71 electrons, and the two across it 1.88 each on average; Cl3's p orbital along the axis of Vzz holds 1.61 electrons, and the two across it 1.86 each on average. These counts move charge from anions to cations, so they compare only between sites with like neighbours, and to about 0.03 electron. In our tests such counts followed large changes of a gradient, but not always those of about 10%.", "Where the asymmetry is near 1, Vzz's sign and axis say little."]}, "run_times": {"this_property": ["r²SCAN+U single point with electric field gradients (18 atoms, 90 k-points, spin-polarised): 51 s on 16 vCPUs (Intel Xeon).", "r²SCAN+U single point (18 atoms, 90 k-points, spin-polarised): 24 s on 16 vCPUs (AMD EPYC).", "Together these used 20 vCPU-minutes."]}}